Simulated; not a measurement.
{"formula": "TiSi", "space_group": "Pnma", "property": "relaxed structure and ground state", "method": {"name": "LAK", "program": "VASP 6.6.1", "in_general": "The crystal is relaxed with density functional theory in VASP, a plane-wave PAW code, using LAK, a meta-GGA functional, with spin. DFT starts from a learned potential's guess (PET-MAD or PET-OMat) where that lies near the starting structure, and from the starting structure too where the guess goes far. A few collinear magnetic orders are tried wherever a moment survives, and the relaxation keeps the starting symmetry unless such an order lowers it. All this is at 0 K, for perfectly ordered crystals, without zero-point energy, spin–orbit coupling, a Hubbard U or long-range dispersion forces. VASP gives the energies, forces and stresses, and our own optimiser moves the atoms and the cell, with the stress corrected for the finite cutoff."}, "values": {"volume_Å3_per_atom": 14.96, "density_g_per_cm3": 4.21, "formation_energy_eV_per_atom": -0.725, "band_gap_eV": 0.0, "magnetic_order": "none"}, "structure": {"cell": {"a": 6.552, "b": 3.639, "c": 5.02}, "sites": [["Ti", "4c", 0.1749, 0.25, 0.1265], ["Si", "4c", 0.0437, 0.25, 0.6425]], "relaxed_in": "LAK", "starting_structure": "a calculated one from the Materials Project", "before_relaxation": {"space_group": "Pnma", "cell": {"a": 6.512, "b": 3.632, "c": 4.993}, "sites": [["Ti", "4c", 0.1757, 0.25, 0.1282], ["Si", "4c", 0.0439, 0.25, 0.6446]]}}, "notes_on_the_results": {"notes": ["Relaxed TiSi: space group Pnma, 8 atoms in the primitive cell, 14.96 Å³ per atom, 4.21 g/cm³", "Neighbours: Ti has 7 Si at 2.58 to 2.77 Å and 6 Ti (2 at 3.19 and 4 at 3.25 Å). Si has 2 Si at 2.38 Å and 7 Ti at 2.58 to 2.77 Å.", "Formation energy: −0.725 eV per atom, from ω-Ti (space group P6/mmm, ferrimagnetic in LAK, unlike the real metal; LAK puts this form 16 meV per atom lower than hcp Ti) and Si (space group Fd-3m).", "Magnetism: no moments. No lower state came from starting with parallel spins.", "Band gap (LAK): none, as the valence and conduction bands overlap, by at least 0.38 eV. The density of states at the Fermi level, averaged over about 0.1 eV, is 0.24 per eV per atom."]}, "run_times": {"this_calculation": ["VASP, LAK single point, 4 runs (8 atoms): from 2.0 min (54 k-points, spin-polarised, light settings) to 4.3 min (200 k-points, spin-polarised, light settings) on 4 vCPUs (AMD EPYC), summing to 13 min.", "The learned potential PET-OMat, finite-difference Hessian to precondition DFT's relaxation (8 atoms): 8 s on 4 vCPUs (Intel Xeon).", "VASP, LAK relaxation (8 atoms, 168 k-points, 4 steps): 2.2 min on 16 vCPUs (Intel Xeon).", "VASP, LAK single point with band energies (8 atoms, 360 k-points, bands at 844 k-points): 13 min on 16 vCPUs (AMD EPYC).", "Together these used 5.0 vCPU-hours."]}}